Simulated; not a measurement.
{"formula": "Fr2MnTiS4", "space_group": "Fddd", "property": "refractive index and optical absorption", "method": {"name": "r²SCAN+rVV10 by independent particles, moved to HSE06's gap, without excitons, local fields, phonons or spin–orbit coupling", "program": "dft", "known_error": "We have no test on magnets, and in our tests on 54 other crystals with direct gaps over 1.2 eV, it missed the refractive index measured below the gap by 3% on average."}, "notes": ["In a magnet one shift for all transitions is crude, and those within an ion's own shell, which colour many such crystals, are missing.", "The onsets share the error of HSE06's gap. In our tests on 44 magnetic insulators of 3d metals, HSE06 missed the measured gap, mostly an edge of absorption, by 0.7 eV on average, and was usually too wide.", "Coordinates of k are in the reciprocal axes of the conventional cell.", "The remaining notes are on the crystal's structure and ground state.", "Nearly all the compounds of Fr from which the hull is built are copies of like elements' compounds, so a missing competing phase is likelier than usual.", "Without a U, the gap in r²SCAN+rVV10 of a compound with moments on an open d shell can be several times too narrow.", "r²SCAN+rVV10 can choose the wrong magnetic order, or give one to a crystal that really has none."], "caution": "Some of these results are doubtful; see the notes after them.", "values": {"refractive_index_at_long_wavelengths": 2.05, "electronic_permittivity": 4.21, "refractive_index_at_589_nm": 2.15, "refractive_index_at_589_nm_by_polarisation": {"along a": 2.3, "along b": 2.08, "along c": 2.06}, "birefringence_at_long_wavelengths": 0.196, "birefringence_at_589_nm": 0.239, "abbe_number": null, "onset_of_direct_absorption_at_1_per_μm_eV": 2.82, "onset_above_band_gap_eV": 0.51, "onset_of_direct_absorption_at_10_per_μm_eV": 3.6, "direct_absorption_at_589_nm_per_μm": 0, "efficiency_of_an_ideal_solar_cell_0.5_μm_thick_by_direct_absorption_percent": 3.8}, "structure": {"origin_choice": 2, "cell": {"a": 5.89, "b": 14.013, "c": 24.794}, "sites": [["Fr", "16g", 0.125, 0.125, 0.3003], ["Mn", "8a", 0.125, 0.125, 0.125], ["Ti", "8b", 0.125, 0.125, 0.625], ["S", "32h", 0.1114, 0.2828, 0.8247]], "relaxed_in": "r²SCAN+rVV10", "starting_structure": "a guess, made by putting other elements into another crystal's structure, with its cell estimated from like compounds, by learned potentials and a fit to DFT's volumes"}, "ground_state": {"method": "r²SCAN+rVV10", "program": "dft", "energy_above_hull_meV_per_atom": 1, "magnetic_order": "antiferromagnetic"}, "notes_on_the_results": {"notes": ["Every transition is moved up by 1.12 eV, which makes the least direct gap 2.82 eV, as in HSE06. The band gap in HSE06 is 2.31 eV, and without phonons nothing is absorbed between the two.", "The transition across r²SCAN+rVV10's least direct gap, at a point near k = (0.27, 0, 0), is weak: its Kane energy 2|p|²/m is 0.05 eV, as a mean over polarisations (0.00 along a, 0.06 along b and 0.09 along c). The first transition at that point whose mean Kane energy is 1 eV or more lies 1.94 eV higher.", "Some polarisation reaches 1 per μm at 2.82 eV, and at 3.57 eV all of them do, a spread of 0.76 eV. By axis, it is first reached at 3.57 eV along a, 2.82 eV along b and 2.82 eV along c. In between, the strongest absorption falls back to 0.20 per μm, at 3.30 eV.", "Up to 10 eV, the mean ε₂, smoothed by 0.1 eV, has 5 peaks, of which the lowest in energy and the most prominent are 3.8 at 4.1 eV, 4.5 at 5.3 eV, 4.6 at 6.2 eV and 4.0 at 7.2 eV.", "The mean index rises by 0.0909 from 656 to 486 nm, for an Abbe number of 12.6, which doesn't count, since with phonons the crystal would absorb some of that light across its indirect gap.", "Sunlight (AM1.5G) offers 8.8 mA/cm² above the band gap of 2.31 eV, of which a film 500 nm thick on a mirror, with no reflection at its front, absorbs 2.1 by direct transitions. With only the radiative loss of a perfect absorber with that gap, a film's efficiency would be 3.8%. With so indirect a gap a real film also absorbs with a phonon's help, as silicon does, and could be far more efficient."]}, "run_times": {"this_property": ["HSE06 single point with band energies (16 atoms, 12 k-points, bands at 5 k-points, spin-polarised): 1.8 min on 32 vCPUs (Intel Xeon).", "r²SCAN+rVV10 single point with independent-particle optics, 2 runs (16 atoms, 80 k-points, spin-polarised): 3.1 min (1 k-point for the optics, 52 empty bands) and 22 min (109 empty bands, k·p interpolation between the k-points) on 16 vCPUs (Intel Xeon).", "Together these used 7.8 vCPU-hours."]}}